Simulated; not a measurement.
{"formula": "Sr2ZnBi2", "space_group": "Pbcm", "property": "electric field gradients and quadrupole couplings", "method": {"name": "r²SCAN+rVV10", "program": "dft", "known_error": "In our tests on 74 crystals, 83 quadrupole couplings of various elements lay typically 10% from the measured ones, and within 25% four times in five, though small ones can be far off."}, "notes": ["The gradients are for atoms at rest. Vzz is the tensor's principal value of largest size. A coupling is the size of eQVzz/h, for the isotope's tabulated quadrupole moment Q (Stone, IAEA, INDC(NDS)-0833, 2021, and for Bi arXiv:2503.19488). A site's number counts its element's sites in the structure's order. The gradients are calculated with harder PAW data than usual, which can change the gradients at elements other than Bi by about a tenth.", "Spin–orbit coupling is left out, which can move the gradients at and beside Bi. In our tests it moved some heavy elements' by next to nothing, and Bi's in Bi₂Se₃ by over half.", "The remaining notes are on the crystal's structure and ground state.", "The ground state's two gaps alone don't show whether spin–orbit coupling has inverted the bands.", "Without spin–orbit coupling, the gap in r²SCAN+rVV10 of a compound of Pb, Bi or Po can be far wider than the real one, as it is in PbTe and Bi₂Te₃.", "With spin–orbit coupling a gap in r²SCAN+rVV10 is usually too narrow, unless the bands are inverted, so it needn't be nearer the real one than the gap without."], "caution": "Some of these results are doubtful; see the notes after them.", "structure": {"cell": {"a": 9.45, "b": 8.188, "c": 8.634}, "sites": [["Sr", "4c", 0.1065, 0.25, 0], ["Sr", "4c", 0.6372, 0.25, 0], ["Zn", "4d", 0.3812, 0.0804, 0.25], ["Bi", "4d", 0.1304, 0.9282, 0.25], ["Bi", "4d", 0.3673, 0.4132, 0.25]], "relaxed_in": "r²SCAN+rVV10", "starting_structure": "a calculated one from the Alexandria database"}, "values": {"sites": {"Sr1": {"Vzz_1e21_V_per_m2": -3.91, "asymmetry": 0.09, "isotope": "87Sr", "quadrupole_coupling_size_MHz": 28.8, "highest_NQR_line_MHz": 4.8}, "Sr2": {"Vzz_1e21_V_per_m2": 2.67, "asymmetry": 0.84, "isotope": "87Sr", "quadrupole_coupling_size_MHz": 19.7, "highest_NQR_line_MHz": 3.08}, "Zn": {"Vzz_1e21_V_per_m2": 10.8, "asymmetry": 0.19, "isotope": "67Zn", "quadrupole_coupling_size_MHz": 31.9, "highest_NQR_line_MHz": 9.51}, "Bi1": {"Vzz_1e21_V_per_m2": 42.2, "asymmetry": 0.34, "Vzz_axis": "towards a neighbouring Zn", "isotope": "209Bi", "quadrupole_coupling_size_MHz": 431, "highest_NQR_line_MHz": 71.1}, "Bi2": {"Vzz_1e21_V_per_m2": 27.1, "asymmetry": 0.62, "Vzz_axis": "at 29° to its shortest bond (to Zn)", "isotope": "209Bi", "quadrupole_coupling_size_MHz": 276, "highest_NQR_line_MHz": 44.6}}}, "ground_state": {"method": "r²SCAN+rVV10", "program": "dft", "energy_above_hull_meV_per_atom": 0, "magnetic_order": "none"}, "notes_on_the_results": {"notes": ["By Löwdin's projections, Bi1's p orbital along the axis of Vzz holds 1.27 electrons, and the two across it 1.42 each on average; Bi2's p orbital along the axis of Vzz holds 1.31 electrons, and the two across it 1.40 each on average. These counts move charge from anions to cations, so they compare only between sites with like neighbours, and to about 0.03 electron. In our tests an imbalance of under 0.2 electron followed the gradient poorly.", "Where the asymmetry is near 1, Vzz's sign and axis say little."]}, "run_times": {"this_property": ["r²SCAN+rVV10 single point with electric field gradients (20 atoms, 72 k-points, 800 eV cutoff): 43 s on 16 vCPUs (AMD EPYC).", "r²SCAN+rVV10 single point (20 atoms, 72 k-points): 26 s on 16 vCPUs (AMD EPYC).", "Together these used 18 vCPU-minutes."]}}